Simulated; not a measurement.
{"formula": "C11H12O5", "space_group": "P-1", "property": "orbital make-up of the electronic states", "method": {"name": "r²SCAN+rVV10, with Löwdin's projections of the states", "program": "our DFT code", "known_error": "In our tests on 61 crystals, our DFT code and VASP agreed within 0.05 eV on a centre and 1 point on a share nine times in ten, but another choice of orbitals often changes a share by 10 to 60% of itself, and typically moves a centre by 0.1 eV, or by 0.3 for an early metal's d and 0.7 for a metal's p."}, "notes": ["Our DFT code projects the states on free atoms' orbitals, made orthogonal by Löwdin's method, and our own script averages over energy, so counts and shares are approximate.", "A shell's centre is the mean energy of the middle 80% of its filled states, over all its element's atoms, and its marks are the means around their 10% and 90% points. Its count includes its share of the bonds, so a formally empty shell has one too.", "What a shell has below the lowest energy that is counted, as in the 2s bands of N, O and F, is left out, so its count can be short.", "Energies are from the valence-band top, and states are counted down to −12 eV. A shell may have gaps between its marks, so its centre is a mean and needn't be a level. Weight in a distant band can pull a mark far out, and the centre too.", "The shares of the highest filled and the lowest empty state are means over any states that are degenerate with them. Those within 0.3 eV can differ, since a flatter band nearby can outweigh that state.", "The rest of the states lies in shells that aren't named, such as most elements' outer s, or in no orbital, as between the atoms.", "The remaining notes are on the crystal's structure and ground state.", "In a crystal of molecules, the gap in r²SCAN+rVV10 was typically 35 to 45% narrower than by G₀W₀ in our tests."], "values": {"filled_shells": {"C 2p": {"electrons_per_atom": 2.6, "centre_eV": -4.88, "lower_mark_eV": -8.9, "upper_mark_eV": -2.0}, "H 1s": {"electrons_per_atom": 0.7, "centre_eV": -4.93, "lower_mark_eV": -9.5, "upper_mark_eV": -2.2}, "O 2p": {"electrons_per_atom": 4.5, "centre_eV": -3.74, "lower_mark_eV": -7.5, "upper_mark_eV": -0.7}}, "shares_within_0.3_eV_of_the_valence_band_top_percent": {"O 2p": 63, "C 2p": 29, "H 1s": 5, "the rest": 4}, "shares_within_0.3_eV_of_the_conduction_band_bottom_percent": {"C 2p": 59, "O 2p": 26, "H 1s": 8, "the rest": 6}, "shares_of_the_highest_filled_state_percent": {"O 2p": 62, "C 2p": 30, "H 1s": 5, "the rest": 3}, "shares_of_the_lowest_empty_state_percent": {"C 2p": 59, "O 2p": 26, "H 1s": 8, "the rest": 7}}, "structure": {"cell": {"a": 6.064, "b": 7.391, "c": 10.748, "alpha": 90.51, "beta": 98.35, "gamma": 92.58}, "sites": [["C", "2i", 0.0131, 0.1063, 0.3617], ["C", "2i", 0.0544, 0.7134, 0.5903], ["C", "2i", 0.0624, 0.1748, 0.7659], ["C", "2i", 0.1418, 0.9873, 0.7498], ["C", "2i", 0.1613, 0.8726, 0.8716], ["C", "2i", 0.204, 0.6541, 0.1575], ["C", "2i", 0.3076, 0.6842, 0.6015], ["C", "2i", 0.3124, 0.7233, 0.8406], ["C", "2i", 0.3784, 0.9829, 0.7146], ["C", "2i", 0.4081, 0.7798, 0.7212], ["C", "2i", 0.4441, 0.287, 0.1049], ["H", "2i", 0.0011, 0.8208, 0.8937], ["H", "2i", 0.0293, 0.3048, 0.506], ["H", "2i", 0.0196, 0.389, 0.3527], ["H", "2i", 0.0833, 0.5586, 0.1039], ["H", "2i", 0.2384, 0.9594, 0.9502], ["H", "2i", 0.2348, 0.5865, 0.8342], ["H", "2i", 0.2564, 0.6015, 0.2509], ["H", "2i", 0.3352, 0.5393, 0.6057], ["H", "2i", 0.3476, 0.6786, 0.109], ["H", "2i", 0.3757, 0.7424, 0.5213], ["H", "2i", 0.3934, 0.0392, 0.6228], ["H", "2i", 0.4965, 0.0554, 0.7862], ["O", "2i", 0.1066, 0.8264, 0.1676], ["O", "2i", 0.1375, 0.3096, 0.7207], ["O", "2i", 0.181, 0.0364, 0.4098], ["O", "2i", 0.3335, 0.306, 0.0043], ["O", "2i", 0.3654, 0.2675, 0.2172]], "relaxed_in": "r²SCAN+rVV10", "starting_structure": "a measured one from the Crystallography Open Database"}, "ground_state": {"method": "r²SCAN+rVV10", "program": "our DFT code", "energy_above_hull_meV_per_atom": 231, "magnetic_order": "none"}, "run_times": {"this_property": ["Our DFT code, r²SCAN+rVV10 single point with density of states (56 atoms, 60 k-points, 480-point k-mesh for the density of states): 2.7 min on 16 vCPUs (Intel Xeon)."]}}